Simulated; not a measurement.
{"formula": "NaAsF6", "space_group": "Fm-3m", "property": "infrared spectrum", "method": {"name": "r²SCAN, from the harmonic vibrations at Γ and the Born charges", "program": "dft", "known_error": "In our tests of r²SCAN on 200 measured infrared and Raman lines of 41 crystals, half of the frequencies were within 1.6% and nine in ten within 7%, soft ones worst, but no intensity was compared with a measurement."}, "notes": ["By symmetry, the optical modes are A1g + Eg + T2g, seen in Raman spectra alone; 3T1u, seen in infrared spectra alone; and T1g + T2u, seen in neither.", "Only a few kinds of bond are examined in naming a mode's motion, so it may also stretch others.", "The lines are at their harmonic, transverse frequencies, and a negative one is imaginary. Stability away from Γ wasn't calculated. Intensities are areas, averaged over directions and for a mole of the formula as it's written. A relative one has the largest as 100, and is null where symmetry forbids the line. Only the main shares of the kinetic energy are given.", "The remaining notes are on the crystal's structure and ground state.", "A real form can lie above another if it is made at high pressure or temperature. DFT can also misrank two forms, as r²SCAN puts rutile above anatase, and hcp Co above bcc.", "The gap of a halide in r²SCAN is typically 25 to 35% too narrow, by our tests."], "caution": "Some of these results are doubtful; see the notes after them.", "values": {"infrared_active_lines": 3, "strongest_line_cm-1": null, "as_calculated_for_the_unstable_structure": {"strongest_line_cm-1": 691, "its_intensity_km_per_mol": 968, "total_intensity_km_per_mol": 1461, "highest_polar_longitudinal_frequency_cm-1": 748, "lines": [{"frequency_cm-1": -39, "symmetry": "T1g", "relative_intensity": null, "raman_active": false, "kinetic_energy": "F 100%", "motion": "turns AsF₆ groups"}, {"frequency_cm-1": 189, "symmetry": "T1u", "relative_intensity": 29, "raman_active": false, "kinetic_energy": "Na 86%"}, {"frequency_cm-1": 226, "symmetry": "T2u", "relative_intensity": null, "raman_active": false, "kinetic_energy": "F 100%", "motion": "bends AsF₆ groups"}, {"frequency_cm-1": 352, "symmetry": "T2g", "relative_intensity": null, "raman_active": true, "kinetic_energy": "F 100%", "motion": "bends AsF₆ groups"}, {"frequency_cm-1": 381, "symmetry": "T1u", "relative_intensity": 22, "raman_active": false, "kinetic_energy": "F 60%, As 36%", "motion": "bends AsF₆ groups"}, {"frequency_cm-1": 569, "symmetry": "Eg", "relative_intensity": null, "raman_active": true, "kinetic_energy": "F 100%", "motion": "stretches As–F antisymmetrically"}, {"frequency_cm-1": 691, "symmetry": "T1u", "relative_intensity": 100, "raman_active": false, "kinetic_energy": "F 72%, As 28%", "motion": "stretches As–F antisymmetrically"}, {"frequency_cm-1": 694, "symmetry": "A1g", "relative_intensity": null, "raman_active": true, "kinetic_energy": "F 100%", "motion": "stretches As–F symmetrically"}]}}, "structure": {"cell": {"a": 8.009}, "sites": [["Na", "4a", 0, 0, 0], ["As", "4b", 0.5, 0.5, 0.5], ["F", "24e", 0.2833, 0, 0]], "relaxed_in": "r²SCAN", "starting_structure": "a calculated one from the Materials Project"}, "ground_state": {"method": "r²SCAN", "program": "dft", "energy_above_hull_meV_per_atom": 10, "magnetic_order": "none"}, "notes_on_the_results": {"notes": ["No line or strength counts as a value, since the structure is unstable.", "The Born charges, as means over directions and each element's atoms, are 1.17 for Na, 3.75 for As and −0.82 for F. A line's dipole needn't follow from the mean Born charges, since their principal values run from −1.33 to −0.57 for F. A flat surface's strongest phonon polariton, at which the permittivity is −1, lies at 726 cm⁻¹.", "An imaginary frequency means that in r²SCAN the crystal would distort along that vibration. Moving the atoms along the vibration at 39i cm⁻¹ would lower the space group to I4/m, R-3 or C2/m, or further, depending on how its components are combined.", "The remaining notes are on the crystal's structure and ground state.", "The crystal lies 10 meV per atom above another structure of this formula, one from the Materials Project in space group R-3."]}, "run_times": {"this_property": ["r²SCAN DFPT Γ-point phonons, permittivity and Born charges with their ground state (8 atoms, 4×4×4 k-mesh, further k-points of its own for the field's response): 41 s on 4 vCPUs (Intel Xeon)."]}}